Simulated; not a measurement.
{"formula": "Hf4NbZn5", "space_group": "P4/mmm", "property": "electric field gradients and quadrupole couplings", "method": {"name": "r²SCAN", "program": "dft", "known_error": "In our tests on 74 crystals, none a known magnet or with a U, 83 quadrupole couplings lay typically 10% from the measured ones, but small ones can be far off, and in four salts with nearly degenerate d orbitals Fe's Mössbauer splittings were mostly 1.6 to 3 times too large."}, "notes": ["The gradients are for atoms at rest. Vzz is the tensor's principal value of largest size. A coupling is the size of eQVzz/h, for the isotope's tabulated quadrupole moment Q (Stone, IAEA, INDC(NDS)-0833, 2021). A site's number counts its element's sites in the structure's order.", "Spin–orbit coupling is left out, which can move the gradients at and beside Hf. In our tests it moved some heavy elements' by next to nothing, and Bi's in Bi₂Se₃ by over half.", "The gradients are those of the magnetic state, whose order, uneven filling of the orbitals or slight distortion can give a site a gradient or an asymmetry that the structure's symmetry forbids. Where it makes a site's atoms differ, the largest is given. An NQR line leaves out the hyperfine field of that order, which would split it."], "caution": "The crystal's structure or ground state is in some doubt; see the notes after the results.", "values": {"sites": {"Hf1": {"Vzz_1e21_V_per_m2": -3.75, "asymmetry": 0.0, "isotope": "177Hf", "quadrupole_coupling_size_MHz": 305, "highest_NQR_line_MHz": 65.5}, "Hf2": {"Vzz_1e21_V_per_m2": -0.99, "asymmetry": 0.0, "isotope": "177Hf", "quadrupole_coupling_size_MHz": 80.4, "highest_NQR_line_MHz": 17.2}, "Nb": {"Vzz_1e21_V_per_m2": -0.76, "asymmetry": 0.0, "Vzz_axis": "along c (towards a neighbouring Hf)", "isotope": "93Nb", "quadrupole_coupling_size_MHz": 5.87, "highest_NQR_line_MHz": 0.978}, "Zn1": {"Vzz_1e21_V_per_m2": -0.1, "asymmetry": 0.0, "isotope": "67Zn", "quadrupole_coupling_size_MHz": 0.291, "highest_NQR_line_MHz": 0.087}, "Zn2": {"Vzz_1e21_V_per_m2": 0.47, "asymmetry": 0.0, "isotope": "67Zn", "quadrupole_coupling_size_MHz": 1.37, "highest_NQR_line_MHz": 0.412}, "Zn3": {"Vzz_1e21_V_per_m2": -0.07, "asymmetry": 0.0, "isotope": "67Zn", "quadrupole_coupling_size_MHz": 0.193, "highest_NQR_line_MHz": 0.058}}}, "structure": {"cell": {"a": 3.326, "c": 15.661}, "sites": [["Hf", "2g", 0, 0, 0.1924], ["Hf", "2g", 0, 0, 0.3974], ["Nb", "1a", 0, 0, 0], ["Zn", "1d", 0.5, 0.5, 0.5], ["Zn", "2h", 0.5, 0.5, 0.0927], ["Zn", "2h", 0.5, 0.5, 0.2944]], "relaxed_in": "r²SCAN", "starting_structure": "a calculated one from the Alexandria database"}, "ground_state": {"method": "r²SCAN", "program": "dft", "energy_above_hull_meV_per_atom": 60, "magnetic_order": "antiferromagnetic"}, "notes_on_the_results": {"notes": ["By Löwdin's projections, Nb's d orbitals hold 4.80 electrons, and dxy + dx²−y² − (dxz + dyz)/2 − dz² is −0.21, with z along the axis of Vzz. These counts move charge from anions to cations, so they compare only between sites with like neighbours, and to about 0.03 electron. A positive imbalance makes Vzz more positive, but uneven p orbitals, which aren't counted, often outweigh it.", "At Hf1, Hf2, Zn1, Zn2 and Zn3, a coarser mesh of k-points may change the gradient by up to a quarter, or by 0.04 × 10²¹ V/m² where it is small.", "The remaining notes are on the crystal's structure and ground state.", "Only some starts reach its moments, and DFT often gives such a metal moments that the real one lacks, so this one's may not be real."]}, "run_times": {"this_property": ["r²SCAN single point with electric field gradients, 2 runs (20 atoms, spin-polarised): 42 s (675 k-points) and 65 s (256 k-points) on 16 vCPUs.", "r²SCAN single point (20 atoms, 256 k-points, spin-polarised): 57 s on 16 vCPUs (AMD EPYC).", "Together these used 44 vCPU-minutes."]}}